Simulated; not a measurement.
{"material": "amorphous SiO₂/largely crystalline HfO₂ with an oxide layer of 50% La and 50% Ra", "family": "dipole layers between amorphous silica and largely crystalline hafnia", "design": {"dopant": "La", "codopant": "Ra", "share": 50}, "added_cations_1e14_per_cm2": {"La": 3.63, "Ra": 3.63}, "method": "Learned potentials made this structure. NEP89 quenched the two films, and PET-MAD relaxed them, and then, with every mass set to 25 u, melted the middle of the stack at 5000 K, held it at 3200 K for 4.5 ps, cooled it to 1400 K in 9 ps and then to 100 K, and relaxed it. r²SCAN at 500 eV (PAW, Γ point, dipole correction) then relaxed it for up to 12 steps, towards 0.12 eV/Å. Atoms tagged 0 stayed where the potentials put them, and those tagged 2 moved as one body. The undoped stacks' and crystalline oxides' values were calculated beforehand in the DFT code, with the same PAW files. A threshold shift is the vacuum step of a blank, which is the same stack with a layer of HfO₂, less this stack's.", "check_against_measurements": "This method missed its check: for six elements, differences between mean shifts were 0.32 V off, where 0.25 was allowed and predicting no change gives 0.44. That supports a large change's direction, and not its size. The other quantities are unchecked. No measured shift was compared for Ra.", "limits": "There is no silicon channel, gate metal or fixed charge, and the layer was put at the interface by hand. The potentials have no explicit long-range electrostatics. PET-MAD's energies favour large dipoles more than r²SCAN's do, so it probably exaggerates differences between layers. The slab's free faces can set its gap. The melt's height is fixed by an assumed volume for each oxide, which the added thickness mostly repeats.", "note": "This is one small glass. Its step scatters from glass to glass by 0.6 to 1.2 V, depending on the layer, so only the mean of many is a prediction. A state's shares are as the DFT code divides it among the atoms, and another division would give other shares.", "zero_of_the_shifts": "The blank only adds HfO₂ to HfO₂, which should shift nothing, yet its vacuum step lies 0.26 ± 0.05 V from that of the stack with no layer, for an unknown cause. So the zero of these shifts is unsure by about that much, and those from the blank were mostly more negative than the measured ones.", "threshold_shift_of_all_cells_V": {"mean": -1.103, "standard_error": 0.084, "cells": 127, "mean_from_the_stack_with_no_layer": -0.842}, "r2SCAN": {"vacuum_step_hafnia_less_silica_eV": 0.145, "slab_gap_eV": 3.117, "highest_filled_state_shares": {"O": 0.95, "Si": 0.0, "Hf": 0.05, "La": 0.0, "Ra": 0.0}, "lowest_empty_state_shares": {"O": 0.47, "Si": 0.07, "Hf": 0.01, "La": 0.34, "Ra": 0.12}, "threshold_shift_V": -1.2, "largest_force_left_eV_per_angstrom": 0.056, "dopants": {"La": {"effective_coordination_number": 4.17, "oxygen_bond_angstrom": 2.343, "share_of_its_oxygens_on_Si": 0.5, "share_of_its_oxygens_on_Hf": 0.56}, "Ra": {"effective_coordination_number": 6.64, "oxygen_bond_angstrom": 2.865, "share_of_its_oxygens_on_Si": 0.29, "share_of_its_oxygens_on_Hf": 0.86}}, "Si_O_Si_bridges": 41, "oxygens_on_one_Si": 14, "O_O_bonds": 0}, "structure_from_the_learned_potentials": {"cell_angstrom": [10.5, 10.5, 30.0], "elements": "O Si O O O Si Si Si Si O O Si O O Si O O Si O O O Si O O O O O Si Si Si O O O O O Si O Si O Si O O O Si Si O O O Si Si O O Si O Si O O O O O O Si O O Si O O O O O O Si Hf O O Hf O Hf O Hf O O Hf O Hf O O O O O Hf Hf Hf O O Hf O O O Hf O Hf O Hf O O O O Hf Hf Hf Hf O Hf O O O Hf O O O O O Hf O Hf O O O O Hf O O O O Hf O O O O O Hf O O O La O O Ra O Ra O O La Ra O O Ra La O O La", "tags": "000101101000011110101101111000110100010111000001100111101000011001010111222211211122221111112221221122221111221112222112212122111112211121222211111111111111111111", "positions_angstrom": [[9.705, 2.914, 5.408], [5.353, 4.503, 6.819], [2.316, 9.972, 5.933], [4.011, 5.664, 11.129], [0.91, 6.389, 7.749], [9.234, 3.994, 14.286], [2.765, 2.856, 11.937], [0.956, 6.766, 6.15], [3.142, 6.73, 14.566], [6.154, 0.969, 8.015], [7.594, 1.298, 5.846], [10.492, 2.656, 8.559], [0.578, 3.699, 7.463], [6.428, 8.894, 9.64], [4.159, 4.409, 9.856], [9.947, 4.486, 15.658], [1.894, 10.069, 10.402], [9.18, 1.547, 6.185], [4.794, 0.658, 10.496], [6.654, 5.392, 6.44], [10.041, 3.924, 12.858], [1.615, 10.461, 11.961], [1.204, 1.643, 8.937], [8.1, 9.765, 12.225], [3.844, 2.653, 13.192], [2.042, 4.324, 12.124], [5.745, 3.308, 14.834], [7.882, 5.614, 7.445], [3.874, 9.891, 6.47], [2.011, 6.292, 8.935], [7.972, 5.057, 14.16], [6.966, 6.439, 10.431], [5.508, 2.968, 6.302], [4.671, 6.262, 14.305], [10.183, 0.298, 5.835], [0.75, 9.684, 6.399], [4.953, 0.424, 5.767], [7.532, 7.766, 9.573], [9.308, 1.839, 7.784], [2.466, 5.85, 11.686], [9.844, 0.11, 10.019], [2.62, 4.777, 9.207], [0.666, 5.363, 5.326], [6.073, 1.426, 6.449], [3.725, 6.947, 6.632], [9.153, 5.271, 6.601], [5.13, 4.514, 8.44], [1.649, 6.704, 10.499], [9.359, 3.292, 11.489], [10.303, 4.247, 6.142], [4.221, 5.457, 6.175], [10.076, 3.295, 10.019], [0.819, 0.125, 9.316], [4.347, 0.994, 15.337], [7.113, 4.836, 10.14], [3.804, 10.355, 8.034], [8.109, 4.33, 11.313], [2.442, 7.147, 5.696], [4.506, 8.368, 6.395], [0.769, 9.697, 8.032], [0.193, 8.203, 5.933], [4.974, 2.009, 14.269], [6.034, 1.114, 13.368], [7.91, 7.113, 8.096], [4.909, 0.551, 8.984], [2.66, 9.97, 13.035], [7.689, 4.542, 8.666], [3.586, 2.99, 10.555], [3.37, 6.848, 8.228], [1.647, 1.641, 12.047], [8.949, 8.199, 10.38], [9.321, 9.59, 11.166], [0.923, 6.531, 24.235], [0.915, 2.529, 22.667], [0.923, 5.054, 22.851], [4.421, 1.277, 24.247], [9.329, 1.286, 20.104], [2.133, 9.777, 19.224], [2.673, 5.38, 24.667], [0.82, 2.686, 20.409], [4.259, 10.143, 19.374], [9.663, 3.872, 21.01], [6.171, 3.94, 23.141], [6.173, 0.129, 24.674], [0.92, 1.274, 24.247], [7.919, 10.308, 22.853], [6.068, 9.393, 21.072], [2.331, 9.919, 17.185], [6.005, 7.766, 19.086], [4.439, 2.42, 19.585], [7.988, 2.901, 20.289], [4.854, 0.96, 20.75], [7.922, 6.53, 24.238], [4.418, 7.778, 22.659], [0.921, 10.309, 22.845], [7.99, 0.933, 13.502], [2.67, 2.571, 24.621], [7.916, 2.53, 22.661], [0.094, 8.497, 16.027], [1.229, 4.317, 16.899], [6.174, 7.82, 24.615], [7.92, 1.279, 24.245], [4.422, 10.305, 22.858], [2.671, 3.939, 23.145], [2.855, 4.644, 18.017], [8.113, 7.26, 16.238], [9.556, 9.04, 21.055], [8.012, 3.223, 18.328], [6.171, 9.192, 23.143], [9.67, 9.195, 23.131], [4.455, 8.097, 20.371], [1.828, 7.729, 16.987], [3.142, 7.832, 18.592], [4.422, 6.525, 24.242], [2.665, 7.823, 24.612], [9.664, 2.575, 24.623], [7.917, 7.78, 22.652], [3.994, 4.325, 19.505], [2.407, 3.934, 20.871], [9.672, 5.385, 24.665], [4.42, 5.054, 22.852], [8.282, 9.468, 18.433], [9.672, 7.826, 24.602], [6.602, 5.975, 19.731], [4.418, 2.526, 22.662], [2.67, 9.191, 23.137], [2.666, 8.923, 21.022], [0.122, 9.715, 12.266], [0.434, 6.312, 17.604], [8.43, 6.322, 18.913], [9.31, 7.781, 17.772], [9.672, 0.131, 24.663], [6.172, 5.379, 24.666], [0.532, 8.663, 18.651], [1.752, 1.046, 19.926], [8.12, 10.075, 20.342], [2.667, 0.128, 24.666], [6.487, 4.2, 20.885], [7.921, 5.058, 22.85], [0.924, 7.78, 22.649], [6.168, 2.571, 24.616], [9.669, 3.942, 23.146], [6.755, 1.257, 20.425], [8.831, 1.849, 11.924], [2.192, 5.935, 15.646], [9.166, 8.093, 14.402], [4.566, 6.092, 20.432], [5.758, 4.114, 10.65], [5.095, 9.094, 11.949], [3.122, 8.191, 15.323], [9.609, 1.326, 17.254], [8.647, 2.496, 14.649], [2.431, 6.756, 13.044], [7.481, 4.787, 16.696], [5.419, 9.247, 17.013], [1.393, 2.495, 16.05], [8.407, 10.116, 14.929], [0.477, 6.478, 20.476], [2.15, 0.485, 15.223], [0.478, 3.4, 18.572], [5.779, 4.993, 18.282], [5.876, 4.793, 13.069]]}, "structure_after_r2SCAN": {"cell_angstrom": [10.5, 10.5, 30.0], "elements": "O Si O O O Si Si Si Si O O Si O O Si O O Si O O O Si O O O O O Si Si Si O O O O O Si O Si O Si O O O Si Si O O O Si Si O O Si O Si O O O O O O Si O O Si O O O O O O Si Hf O O Hf O Hf O Hf O O Hf O Hf O O O O O Hf Hf Hf O O Hf O O O Hf O Hf O Hf O O O O Hf Hf Hf Hf O Hf O O O Hf O O O O O Hf O Hf O O O O Hf O O O O Hf O O O O O Hf O O O La O O Ra O Ra O O La Ra O O Ra La O O La", "tags": "000101101000011110101101111000110100010111000001100111101000011001010111222211211122221111112221221122221111221112222112212122111112211121222211111111111111111111", "positions_angstrom": [[9.705, 2.914, 5.408], [5.353, 4.503, 6.819], [2.316, 9.972, 5.933], [3.972, 5.729, 11.064], [0.91, 6.389, 7.749], [9.179, 4.189, 14.105], [2.708, 2.904, 11.944], [0.956, 6.766, 6.15], [3.127, 6.906, 14.425], [6.154, 0.969, 8.015], [7.594, 1.298, 5.846], [10.492, 2.656, 8.559], [0.578, 3.699, 7.463], [6.369, 8.864, 9.587], [4.131, 4.426, 9.855], [9.883, 4.679, 15.457], [1.853, 10.076, 10.396], [9.18, 1.547, 6.185], [4.774, 0.695, 10.488], [6.654, 5.392, 6.44], [10.046, 4.05, 12.724], [1.545, 10.52, 11.936], [1.204, 1.643, 8.937], [7.988, 9.851, 12.128], [3.715, 2.673, 13.238], [2.034, 4.397, 12.126], [5.666, 3.52, 14.772], [7.882, 5.614, 7.445], [3.874, 9.891, 6.47], [2.011, 6.292, 8.935], [7.965, 5.305, 13.9], [6.984, 6.422, 10.438], [5.508, 2.968, 6.302], [4.68, 6.554, 14.08], [10.183, 0.298, 5.835], [0.75, 9.684, 6.399], [4.953, 0.424, 5.767], [7.505, 7.766, 9.568], [9.308, 1.839, 7.784], [2.436, 5.906, 11.649], [9.788, 0.111, 9.934], [2.605, 4.774, 9.174], [0.666, 5.363, 5.326], [6.073, 1.426, 6.449], [3.725, 6.947, 6.632], [9.153, 5.271, 6.601], [5.13, 4.514, 8.44], [1.589, 6.707, 10.456], [9.383, 3.299, 11.427], [10.303, 4.247, 6.142], [4.221, 5.457, 6.175], [10.095, 3.37, 9.964], [0.792, 0.128, 9.309], [4.494, 1.109, 15.325], [7.08, 4.817, 10.123], [3.804, 10.355, 8.034], [8.032, 4.2, 11.264], [2.442, 7.147, 5.696], [4.506, 8.368, 6.395], [0.769, 9.697, 8.032], [0.193, 8.203, 5.933], [4.979, 2.16, 14.225], [6.013, 1.38, 13.22], [7.91, 7.113, 8.096], [4.909, 0.551, 8.984], [2.628, 10.049, 12.97], [7.689, 4.542, 8.666], [3.549, 3.027, 10.575], [3.37, 6.848, 8.228], [1.573, 1.702, 11.99], [8.895, 8.228, 10.38], [9.248, 9.651, 11.127], [0.758, 6.501, 23.931], [0.75, 2.499, 22.363], [0.758, 5.024, 22.547], [4.256, 1.247, 23.943], [9.18, 1.267, 19.816], [1.956, 9.798, 19.012], [2.507, 5.35, 24.363], [0.684, 2.71, 20.135], [4.08, 10.125, 19.092], [9.505, 3.849, 20.712], [6.005, 3.91, 22.837], [6.008, 0.098, 24.37], [0.754, 1.244, 23.943], [7.754, 10.277, 22.549], [5.901, 9.406, 20.782], [2.0, 10.008, 16.978], [5.917, 7.752, 18.862], [4.313, 2.398, 19.313], [7.839, 2.857, 19.996], [4.696, 0.929, 20.469], [7.756, 6.5, 23.934], [4.252, 7.748, 22.356], [0.756, 10.279, 22.542], [7.936, 1.06, 13.397], [2.504, 2.54, 24.317], [7.751, 2.5, 22.357], [-0.115, 8.435, 15.823], [1.146, 4.394, 16.687], [6.008, 7.79, 24.311], [7.755, 1.248, 23.941], [4.257, 10.275, 22.554], [2.506, 3.908, 22.841], [2.819, 4.627, 17.74], [7.852, 7.345, 16.048], [9.385, 9.024, 20.757], [7.874, 3.126, 18.035], [6.006, 9.162, 22.839], [9.505, 9.164, 22.827], [4.307, 8.088, 20.072], [1.697, 7.801, 16.771], [2.984, 7.854, 18.338], [4.256, 6.495, 23.938], [2.5, 7.793, 24.308], [9.498, 2.544, 24.319], [7.752, 7.75, 22.348], [3.922, 4.303, 19.248], [2.274, 3.95, 20.574], [9.507, 5.355, 24.361], [4.255, 5.024, 22.548], [8.127, 9.465, 18.158], [9.506, 7.795, 24.298], [6.505, 5.986, 19.522], [4.252, 2.496, 22.358], [2.504, 9.161, 22.833], [2.504, 8.879, 20.746], [0.049, 9.778, 12.217], [0.37, 6.32, 17.379], [8.299, 6.248, 18.611], [9.167, 7.775, 17.551], [9.507, 0.1, 24.359], [6.006, 5.348, 24.362], [0.368, 8.656, 18.426], [1.639, 1.058, 19.75], [7.967, 10.073, 20.069], [2.501, 0.098, 24.362], [6.31, 4.158, 20.587], [7.755, 5.027, 22.546], [0.758, 7.749, 22.345], [6.003, 2.541, 24.312], [9.504, 3.912, 22.842], [6.592, 1.246, 20.14], [9.005, 1.815, 11.861], [2.211, 6.036, 15.452], [8.943, 8.092, 14.238], [4.446, 6.091, 20.158], [5.702, 4.147, 10.639], [4.994, 9.1, 11.908], [3.069, 8.343, 15.189], [9.556, 1.236, 17.025], [8.485, 2.73, 14.458], [2.4, 6.905, 12.919], [7.355, 4.723, 16.524], [5.488, 9.219, 16.769], [1.284, 2.619, 15.734], [8.229, 10.252, 14.817], [0.523, 6.395, 20.148], [2.262, 0.696, 15.118], [0.394, 3.421, 18.299], [5.695, 4.996, 18.062], [5.847, 4.943, 12.978]]}, "run_times": ["melt and quench of 2 cells with the learned potential PET-MAD, 64 runs (162 atoms): 2,928 to 5,736 s each on 4 vCPUs (AMD EPYC, Intel Xeon).", "r²SCAN relaxation, 128 runs (162 atoms): 255 to 2,929 s each on 16 vCPUs (AMD EPYC, Intel Xeon).", "HSE06 single point, 4 runs (162 atoms): 498 to 577 s each on 16 vCPUs (AMD EPYC)."]}